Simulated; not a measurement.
{"formula": "K3Y2AcO6", "space_group": "C2/m", "property": "band gap", "method": {"name": "HSE06, without phonons or spin–orbit coupling, but for the values that name the coupling", "program": "dft", "known_error": "In our tests on crystals other than halides to which it gave 4 to 6 eV, HSE06 missed 14 measured band gaps by 0.4 eV on average, nearly always too narrow, and 28 edges of absorption by as much, either way."}, "notes": ["The change that spin–orbit coupling makes to the gap is from HSE06 made self-consistent with it.", "Coordinates of k are in the reciprocal axes of the conventional cell."], "structure": {"cell": {"a": 16.233, "b": 3.574, "c": 7.507, "beta": 106.48}, "sites": [["K", "2a", 0, 0, 0], ["K", "4i", 0.3298, 0, 0.6702], ["Y", "4i", 0.3298, 0, 0.157], ["Ac", "2c", 0, 0, 0.5], ["O", "4i", 0.1612, 0, 0.6344], ["O", "4i", 0.1829, 0, 0.049], ["O", "4i", 0.4782, 0, 0.2597]], "relaxed_in": "r²SCAN", "starting_structure": "a calculated one from the Alexandria database"}, "values": {"band_gap_eV": 4.98, "gap_type": "indirect", "valence_top_at": "zone-boundary point k = (0.5, 0.5, 0)", "conduction_bottom_at": "Γ", "least_direct_gap_eV": 5.17, "least_direct_gap_at": "Γ", "band_gap_with_spin_orbit_eV": 4.74, "least_direct_gap_with_spin_orbit_eV": 4.95}, "ground_state": {"method": "r²SCAN", "program": "dft", "energy_above_hull_meV_per_atom": 31, "band_gap_eV": 4.09, "band_gap_with_spin_orbit_eV": 3.89, "magnetic_order": "none"}, "run_times": {"this_property": ["HSE06 single point with band energies, 2 runs (12 atoms): 19 s (36 k-points, bands at 3 k-points) and 33 s (30 k-points, bands at 1 k-point) on 16 vCPUs (Intel Xeon).", "HSE06+SOC single point with band energies (12 atoms, 30 k-points, bands at 1 k-point): 4.8 min on 32 vCPUs (Intel Xeon).", "Together these used 2.8 vCPU-hours."]}}